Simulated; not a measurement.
{"formula": "Hf2TiAs3", "space_group": "P-3m1", "property": "magnetic ground state among collinear orders", "method": {"name": "r²SCAN", "program": "dft", "known_error": "On metals with no moment on V to Ni or in an f shell in our tests, it told rightly whether a magnet has a net moment or is an antiferromagnet in 4 of 7, gave moments to 7 of 18 that have no magnetic order, and made weak magnets' moments several times too large. Its competing phases and elements may have used any of our builds. Put on one zero, their energies agreed within 0.13 meV per atom in nine of ten, but about one magnetic run in fifty ended in another state."}, "notes": ["The moments are spins alone, and a site's is that within a sphere whose radius is about 0.4 of its atom's shortest bond.", "The values with spin–orbit coupling rest on a further run, with no atom moved and the spins started along c. All the others leave it out."], "caution": "Some of these results are doubtful; see the notes after them.", "structure": {"cell": {"a": 3.784, "c": 9.225}, "sites": [["Hf", "2d", "1/3", "2/3", 0.326], ["Ti", "1a", 0, 0, 0], ["As", "1b", 0, 0, 0.5], ["As", "2d", "1/3", "2/3", 0.8422]], "relaxed_in": "r²SCAN", "starting_structure": "a calculated one from the Alexandria database"}, "values": {"magnetic_order": "antiferromagnetic", "kind_of_order_is_decided_in_this_method": true, "net_moment_μB_per_formula_unit": 0.0, "site_moments_μB": {"Hf": [0.06, -0.06], "Ti": [0.74, -0.74]}, "with_spin_orbit": {"sizes_of_spin_moments_μB": {"Ti": 0.75}}, "without_it_on_the_same_k_points": {"sizes_of_spin_moments_μB": {"Ti": 0.75}}, "list_of_orders": [{"order": "the ground state's order (spins opposed in 2/3 of the Ti–Ti pairs at 3.77 Å and all at 9.21 Å)", "energy_meV_per_magnetic_atom": -36}, {"order": "spins opposed in 2/3 of the Ti–Ti pairs at 3.77 Å and half at 9.21 Å", "energy_meV_per_magnetic_atom": -35}, {"order": "spins opposed in 2/3 of the Ti–Ti pairs at 3.77 Å and none at 9.21 Å", "energy_meV_per_magnetic_atom": -34}, {"order": "parallel spins (0.3 μB on Ti)", "energy_meV_per_magnetic_atom": -3.8}, {"order": "no moments", "energy_meV_per_magnetic_atom": 0}]}, "ground_state": {"method": "r²SCAN", "program": "dft", "energy_above_hull_meV_per_atom": 89}, "notes_on_the_results": {"notes": ["By their coarse meshes of k-points, the list's energies can be several meV off.", "Spins are opposed in 2/3 of the Ti–Ti pairs at 3.78 Å. The spins form alternating (011) layers, 3.1 Å apart. Only some starts reach its moments, and DFT often gives such a metal moments that the real one lacks, so this one's may not be real.", "This is the lowest state found from eight collinear starts. The list's distances and energies, per Ti, are from rougher runs with fewer k-points, on the structure relaxed from parallel spins. With the two compared states relaxed and with the full k-points, this state lies 35 meV per Ti below the state without moments. The list leaves out further states, from −1.7 up.", "By our own fit to the orders' energies, the couplings compete. So a non-collinear order, which this search leaves out, may be lower."]}}